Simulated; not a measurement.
{"formula": "LaAgTeS", "space_group": "R-3m", "property": "refractive index and optical absorption", "method": {"name": "r²SCAN+rVV10 by independent particles, moved to HSE06's gap, without excitons, local fields, phonons or spin–orbit coupling", "program": "dft", "known_error": "In our tests on 54 crystals with direct gaps over 1.2 eV, it missed the refractive index measured below the gap by 3% on average, while Abbe numbers were about a quarter too high, and absorption near the edge was often only half the measured."}, "notes": ["If p, d or f levels of Te form a band edge, spin–orbit coupling mixes them, which can brighten a weak or forbidden transition, though not one that parity forbids, and can shrink the spread between polarisations. r²SCAN+rVV10 misplaces the f levels of La, so the transitions from or to them are unreliable.", "The onsets share the error of HSE06's gap. In our tests on 80 compounds of Cu or Ag, HSE06 missed the measured gap by 0.35 eV on average, and was usually too narrow.", "Coordinates of k are in the reciprocal axes of the conventional cell.", "The remaining notes are on the crystal's structure and ground state.", "r²SCAN+rVV10 puts Cu's and Ag's filled d levels too high, so such a compound's gap is typically 0.6 to 1.1 eV too narrow, and can close.", "With spin–orbit coupling a gap in r²SCAN+rVV10 is usually too narrow, so it needn't be nearer the real one than the gap without."], "caution": "Some of these results are doubtful; see the notes after them.", "values": {"refractive_index_at_long_wavelengths": 2.78, "electronic_permittivity": 7.72, "refractive_index_at_589_nm": 3.1, "birefringence_at_long_wavelengths": 0.004, "birefringence_at_589_nm": 0.008, "abbe_number": null, "onset_of_direct_absorption_at_1_per_μm_eV": 2.62, "onset_above_band_gap_eV": 0.19, "onset_of_direct_absorption_at_10_per_μm_eV": 2.92, "direct_absorption_at_589_nm_per_μm": 0, "efficiency_of_an_ideal_solar_cell_0.5_μm_thick_by_direct_absorption_percent": 9.4}, "structure": {"cell": {"a": 4.676, "c": 35.118}, "sites": [["Ag", "6c", 0, 0, 0.1928], ["La", "6c", 0, 0, 0.3861], ["Te", "6c", 0, 0, 0.1115], ["S", "6c", 0, 0, 0.3034]], "relaxed_in": "r²SCAN+rVV10", "starting_structure": "a calculated one from the Alexandria database"}, "ground_state": {"method": "r²SCAN+rVV10", "program": "dft", "energy_above_hull_meV_per_atom": 14, "magnetic_order": "none"}, "notes_on_the_results": {"notes": ["Every transition is moved up by 0.45 eV, which makes the least direct gap 2.57 eV, as in HSE06. The band gap in HSE06 is 2.42 eV, and without phonons nothing is absorbed between the two.", "The transition across r²SCAN+rVV10's least direct gap, at the zone-boundary point k = (0, 0, 1.5), is forbidden or nearly so: its Kane energy 2|p|²/m is under 0.01 eV. The first transition at that point whose mean Kane energy is 1 eV or more lies 0.38 eV higher.", "Some polarisation reaches 1 per μm at 2.60 eV, and at 2.73 eV all of them do, a spread of 0.14 eV. By axis, it is first reached at 2.60 eV across c and 2.73 eV along c.", "Up to 10 eV, the mean ε₂, smoothed, has peaks of 11 at 3.5 eV, 10 at 5.1 eV and 11 at 5.8 eV.", "The mean index rises by 0.3931 from 656 to 486 nm, for an Abbe number of 5.4, which doesn't count, since the crystal absorbs at or near those wavelengths.", "Sunlight (AM1.5G) offers 7.2 mA/cm² above the band gap of 2.42 eV, of which a film 500 nm thick on a mirror, with no reflection at its front, absorbs 4.9 by direct transitions. With only the radiative loss of a perfect absorber with that gap, a film's efficiency would be 9.4%.", "Spin–orbit coupling, which is left out, narrows the least direct gap by 0.24 eV, and may move the onsets by as much."]}, "run_times": {"this_property": ["HSE06 single point with band energies (8 atoms, 49 k-points, bands at 4 k-points): 16 s on 16 vCPUs (AMD EPYC).", "r²SCAN+rVV10 single point with independent-particle optics, 2 runs (8 atoms, 100 k-points): 12 s (1 k-point for the optics, 40 empty bands) and 2.0 min (64 empty bands) on 4 vCPUs (AMD EPYC).", "Together these used 13 vCPU-minutes."]}}